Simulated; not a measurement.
{"formula": "WOF4", "space_group": "I4", "property": "relaxed structure and formation energy", "method": {"name": "r²SCAN+rVV10", "program": "our DFT code", "known_error": "On crystals of molecules or chains in our tests, it missed measured formation enthalpies by 0.07 eV per atom and volumes by 3% on average; but in 131 F-rich crystals, r²SCAN+rVV10, mostly without a U, made every volume smaller than the measured one, by 6% on average. Its competing phases and elements may have used any of our builds. Put on one zero, their energies agreed within 0.13 meV per atom in nine of ten, but about one magnetic run in fifty ended in another state."}, "notes": ["A learned potential took the relaxation's first steps, and DFT finished it. No distortion of lower symmetry was looked for, except any that an order of spins or orbitals brings, so the crystal may be unstable against one.", "The values with spin–orbit coupling rest on a further run, with no atom moved. All the others leave it out. In our tests on six compounds, our DFT code and VASP differed by 0.01 eV per atom on average in the coupling's effect on the formation energy.", "The hull is built from a list of measured and predicted phases of these elements, in the same method. Most of those were relaxed by a learned potential and then loosely by DFT, which in a few left the potential's cell as it was.", "In our tests the cohesive energies of 22 transition metals missed by 0.4 eV per atom on average, and a compound carries its elements' errors in proportion.", "The formation energy is relative to bcc W, O₂ molecules and F₂ molecules.", "The relaxed crystal is itself among the listed phases, one from the Materials Project.", "In a wide-gap oxide of Ti, V, Nb, Ta, Mo or W, the gap in r²SCAN+rVV10 is typically 0 to 15% below the measured edge of absorption, by our tests.", "With spin–orbit coupling a gap in r²SCAN+rVV10 is usually too narrow, so it needn't be nearer the real one than the gap without."], "structure": {"cell": {"a": 6.317, "c": 3.955}, "sites": [["W", "2a", 0, 0, 0], ["O", "2a", 0, 0, 0.4346], ["F", "8c", 0.0857, 0.2746, 0.9186]], "relaxed_in": "r²SCAN+rVV10", "before_relaxation": {"source": "a calculated one from the Materials Project", "space_group": "I4", "cell": {"a": 6.526, "c": 3.945}, "sites": [["W", "2a", 0, 0, 0], ["O", "2a", 0, 0, 0.4392], ["F", "8c", 0.0847, 0.268, 0.9228]]}}, "values": {"formation_energy_eV_per_atom": -2.814, "energy_above_hull_meV_per_atom": 0, "cohesive_energy_eV_per_atom": 5.28, "band_gap_eV": 5.0, "gap_is_direct": false, "least_direct_gap_eV": 5.13, "density_g_per_cm3": 5.8, "volume_Å3_per_atom": 13.15, "magnetic_order": "none", "formation_energy_with_spin_orbit_eV_per_atom": -2.804, "band_gap_with_spin_orbit_eV": 4.87, "least_direct_gap_with_spin_orbit_eV": 5.05, "dimensions_of_bonding": 1, "is_polar": true, "nearest_neighbours_Å": {"W–O": 1.72, "W–F": 1.85}, "neighbours": {"W": "2 O at 1.72 and 2.24 Å and 4 F at 1.85 Å [WO₂F₄ octahedron, uneven bonds, angles 80 to 100°]", "O": "2 W at 1.72 and 2.24 Å (180° apart)", "F": "1 W at 1.85 Å"}, "shortest_distances_of_other_pairs_Å": {"W–W": 3.95}, "lowest_mixture_of_other_formulas": [{"formula": "WF6", "space_group": "Pnma", "share_of_atoms": 0.583, "formation_energy_eV_per_atom": -2.906, "structure_is_from": "the Materials Project"}, {"formula": "WO2F2", "space_group": "Cmcm", "share_of_atoms": 0.417, "formation_energy_eV_per_atom": -2.64, "structure_is_from": "the Materials Project"}], "energy_above_that_mixture_meV_per_atom": -19}, "measured": ["Measured on WOF4 (monoclinic, C2/m): density 5.07 g/cm³ (298 K).", "Measured on WF4O (phase not stated): density 5.07 g/cm³.", "Measured on WOF4 (C2/m): formation enthalpy -1407 kJ/mol (298 K).", "Measured on WOF4 (C2/m): formation enthalpy -2.4087 eV/atom (298.15 K).", "Measured on WOF4 (C2/m): formation enthalpy -1394.4 kJ/mol (298.15 K).", "Measured on WOF4 (C2/m): volume 14.86 Å³/atom (diffraction)."], "notes_on_the_results": {"notes": ["Through its 2 O and 4 F, W shares corners with 2 W (W–O–W 180°).", "The strongest bonds, judged by their lengths, form chains, and the shortest contact between those is F–F at 2.88 Å.", "Another structure of this formula, one from the Materials Project in space group P2_1/c, lies 33 meV per atom above the crystal.", "Another structure of this formula, one from the Materials Project in space group C2/m, lies 38 meV per atom above the crystal.", "No moments survive from a start with parallel spins.", "The band gap is indirect, from a point near k = (0.46, 0.5, 0.44) to the zone-boundary point k = (1, 0, 0). The least direct gap lies at a point near k = (0.01, 0, 0.59). Here k is in the reciprocal axes of the conventional cell."]}, "run_times": {"relaxation_and_ground_state": ["Our DFT code, r²SCAN+rVV10 single point, 2 runs (6 atoms, 96 k-points): 5 s and 8 s (spin-polarised) on 4 vCPUs (AMD EPYC).", "Our DFT code, r²SCAN+rVV10 relaxation (6 atoms, 96 k-points, 9 steps): 11 s on 4 vCPUs (AMD EPYC).", "Our DFT code, r²SCAN+rVV10 relaxation (6 atoms, 500 k-points, 2 steps): 6 s on 16 vCPUs (AMD EPYC).", "Our DFT code, r²SCAN+rVV10 single point with band energies, 3 runs (6 atoms, 108 k-points): from 5 s (bands at 17 k-points) to 10 s (bands at 113 k-points) on 4 vCPUs (AMD EPYC), summing to 23 s.", "Our DFT code, r²SCAN+rVV10+SOC single point with band energies (6 atoms, 96 k-points, bands at 12 k-points): 10 s on 4 vCPUs (AMD EPYC).", "Our DFT code, r²SCAN+rVV10+SOC single point with band energies (6 atoms, 96 k-points, with a search for the band edges over many further k-points): 7 s on 16 vCPUs (Intel Xeon).", "Together these used 7.3 vCPU-minutes."]}}